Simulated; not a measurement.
{"formula": "AgGa2Al6", "space_group": "C2/c", "property": "Bader charges", "method": {"name": "r²SCAN, with Bader's analysis of the density", "program": "our DFT code", "known_error": "In our tests on over 100 crystals, our DFT code's and VASP's mean charges of an element differed by 0.01 e in the median, and by about 0.3 e at most, in perchlorates, where our DFT code's match a calculation with all the electrons."}, "notes": ["Sites are numbered by element in the order of the structure's list, and are given only where an element's atoms differ by 0.05 e or more.", "A Bader charge is not an oxidation state: in a salt it's usually smaller, and in an alloy it also counts how the atoms share the space.", "Our own script averages the atoms' charges, and gives any maximum of the density on a bond between two like atoms of a non-metal or metalloid to those atoms.", "Electrons between the atoms, as in an electride, count as an atom's unless the density has a maximum there."], "structure": {"cell": {"a": 9.587, "b": 10.332, "c": 6.507, "beta": 99.57}, "sites": [["Ag", "4e", 0, 0.1095, 0.25], ["Ga", "8f", 0.1339, 0.4327, 0.3398], ["Al", "8f", 0.0519, 0.3072, 0.9659], ["Al", "8f", 0.1682, 0.0748, 0.9119], ["Al", "8f", 0.2367, 0.3077, 0.697]], "relaxed_in": "r²SCAN", "starting_structure": "a calculated one from the Alexandria database"}, "values": {"mean_charges_e": {"Ag": -1.47, "Ga": -0.94, "Al": 0.56}, "charges_of_unlike_sites_e": {"Al1": 0.39, "Al2": 0.7, "Al3": 0.58}, "mean_basin_volumes_Å3": {"Ag": 26.6, "Ga": 21.8, "Al": 14.8}}, "ground_state": {"method": "r²SCAN", "program": "our DFT code", "energy_above_hull_meV_per_atom": 140, "magnetic_order": "none"}, "run_times": {"this_property": ["Our DFT code, r²SCAN single point with Bader charges (18 atoms, 288 k-points): 57 s on 16 vCPUs (Intel Xeon)."]}}